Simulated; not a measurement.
{"formula": "Sc4CoIr2Zn", "space_group": "R-3m", "property": "magnetic ordering temperature, exchange couplings and magnons", "method": {"name": "r²SCAN linear response, with a classical Monte Carlo", "program": "The DFT code and UppASD 6.0.2"}, "notes": ["The spins are turned slightly, with all the electrons free to relax, and the energy is mapped on E = −Σ J e·e over pairs of unit vectors, so a positive J favours parallel spins.", "The Curie–Weiss temperature is much rougher than an ordering temperature, and can have the wrong sign where couplings compete.", "A coupling's neighbours are the number of such pairs that an atom of its first site has, on average.", "An element's sites are numbered as they come in the structure.", "The values leave out spin–orbit coupling.", "The remaining notes are on the crystal's structure and ground state.", "r²SCAN puts the magnetic metals Cr, Fe and Co too low in energy beside many of their compounds, so one that has been made can seem unstable, most of all where that element is among its competing phases.", "r²SCAN can give a metal moments that are too large, or that the real one lacks, and can choose the wrong order."], "caution": "Some of these results are doubtful; see the notes after them.", "structure": {"cell": {"a": 4.559, "c": 22.362}, "sites": [["Sc", "6c", 0, 0, 0.1221], ["Sc", "6c", 0, 0, 0.3726], ["Co", "3a", 0, 0, 0], ["Ir", "6c", 0, 0, 0.2493], ["Zn", "3b", 0, 0, 0.5]], "relaxed_in": "r²SCAN", "starting_structure": "a calculated one from the Alexandria database"}, "values": {"neel_temperature_K": 171, "mean_field_temperature_K": 190, "curie_weiss_temperature_K": -123, "model_keeps_the_order": true, "magnon_bandwidth_meV": 95, "mean_spins_by_hirshfeld_partitioning_μB": {"Co": 1.35}, "chief_couplings": [{"pair": "Co–Co", "distance_Å": 4.56, "neighbours": 6, "spins": "parallel", "J_meV": 1.63}, {"pair": "Co–Co", "distance_Å": 7.9, "neighbours": 6, "spins": "parallel", "J_meV": -1.43}, {"pair": "Co–Co", "distance_Å": 7.9, "neighbours": 6, "spins": "opposed", "J_meV": -0.41}, {"pair": "Co–Co", "distance_Å": 9.12, "neighbours": 6, "spins": "parallel", "J_meV": 1.05}, {"pair": "Co–Co", "distance_Å": 9.12, "neighbours": 6, "spins": "opposed", "J_meV": 0.05}, {"pair": "Co–Co", "distance_Å": 10.2, "neighbours": 12, "spins": "opposed", "J_meV": -0.73}, {"pair": "Co–Co", "distance_Å": 12.9, "neighbours": 6, "spins": "opposed", "J_meV": -5.11}, {"pair": "Co–Co", "distance_Å": 13.68, "neighbours": 6, "spins": "parallel", "J_meV": 0.27}, {"pair": "Co–Co", "distance_Å": 13.68, "neighbours": 12, "spins": "opposed", "J_meV": 0.19}]}, "ground_state": {"method": "r²SCAN", "program": "dft", "energy_above_hull_meV_per_atom": 8, "magnetic_order": "antiferromagnetic"}, "notes_on_the_results": {"notes": ["In this calculation it is a metal. The moment on Sc2 (0.21 μB) counts as induced, and not as a spin. Induced moments are by Hirshfeld's partitioning. The spins of Co are given the atoms' own moments, by Hirshfeld's partitioning, since the DFT code's figure for the moment that turns with each is much smaller, or of the other sign. The magnons depend on that choice, and are rough.", "All of one atom's couplings add up to: Co +49.2 meV. In such a sum each counts as positive where it favours this order. The model fades them out between 12 and 24 Å, and each sum is of the faded ones, though the chief couplings are given whole. In the model, parallel spins lie 41 meV per spin above this order, with the structure held.", "In the model this order is stable against every small turn, so no spiral, canting or other order lies lower.", "The magnons are from linear spin-wave theory without anisotropy, and long waves travel at 69 km/s. But the long waves depend too much on distant couplings for that to be given as a value. The higher magnons would be broadened by the electrons' spin flips.", "The response is on a k-mesh of 432 points, with a smearing of 0.1 eV.", "A metal's distant couplings converge slowly. In our test on 142 metals of up to 16 atoms, by the force theorem, a k-mesh 1.5 times as fine, with the couplings faded out by 36 Å, changed the mean-field temperature by a median 1%. It changed those stiffnesses and magnon speeds that we would give as values by a median 3%, and one in ten by over 14%, and it reversed the order's stability against small turns in 9 of the metals."]}, "run_times": {"this_property": ["r²SCAN single point (16 atoms, 100 k-points, spin-polarised, light settings): 13 s on 4 vCPUs (AMD EPYC).", "r²SCAN single point with exchange couplings (16 atoms, 432 k-points, spin-polarised): 6.8 min on 16 vCPUs (Intel Xeon).", "UppASD, classical Heisenberg Monte Carlo temperature scan with the model's ground state and spin waves (2 spins and 428 couplings per cell, supercells of some thousands of spins): 3.9 min on 2 vCPUs (AMD EPYC).", "Together these used 1.9 vCPU-hours."]}}